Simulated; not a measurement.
{"formula": "AgAl5Te8", "space_group": "P-42m", "property": "refractive index and optical absorption", "method": {"name": "r²SCAN+rVV10 by independent particles, moved to HSE06's gap, without excitons, local fields, phonons or spin–orbit coupling", "program": "dft", "known_error": "In our tests on 54 crystals with direct gaps over 1.2 eV, it missed the refractive index measured below the gap by 3% on average, while Abbe numbers were about a quarter too high, and absorption near the edge was often only half the measured."}, "notes": ["If p, d or f levels of Te form a band edge, spin–orbit coupling mixes them, which can brighten a weak or forbidden transition, though not one that parity forbids, and can shrink the spread between polarisations.", "The onsets share the error of HSE06's gap. In our tests on 80 compounds of Cu or Ag, HSE06 missed the measured gap by 0.35 eV on average, and was usually too narrow.", "The remaining notes are on the crystal's structure and ground state.", "r²SCAN+rVV10 puts Cu's and Ag's filled d levels too high, so such a compound's gap is typically 0.6 to 1.1 eV too narrow, and can close."], "caution": "Some of these results are doubtful; see the notes after them.", "structure": {"cell": {"a": 5.94, "c": 12.338}, "sites": [["Ag", "1a", 0, 0, 0], ["Al", "1b", 0.5, 0.5, 0.5], ["Al", "4m", 0, 0.5, 0.2516], ["Te", "4n", 0.2329, 0.2329, 0.3871], ["Te", "4n", 0.2696, 0.2696, 0.8716]], "relaxed_in": "r²SCAN+rVV10", "starting_structure": "a calculated one, made by putting other elements into a structure from the Materials Project or the Crystallography Open Database and relaxing it with the learned potential PET-OMat"}, "values": {"refractive_index_at_long_wavelengths": 2.73, "electronic_permittivity": 7.44, "refractive_index_at_589_nm": 3.05, "refractive_index_at_589_nm_by_polarisation": {"across c": 3.03, "along c": 3.08}, "birefringence_at_long_wavelengths": 0.036, "birefringence_at_589_nm": 0.048, "abbe_number": null, "onset_of_direct_absorption_at_1_per_μm_eV": 2.04, "onset_above_band_gap_eV": 0.39, "onset_of_direct_absorption_at_10_per_μm_eV": 3.15, "direct_absorption_at_589_nm_per_μm": 1.3, "efficiency_of_an_ideal_solar_cell_0.5_μm_thick_by_direct_absorption_percent": 18.5}, "ground_state": {"method": "r²SCAN+rVV10", "program": "dft", "energy_above_hull_meV_per_atom": 8, "magnetic_order": "none"}, "notes_on_the_results": {"notes": ["Every transition is moved up by 0.36 eV, which makes the least direct gap 1.69 eV, as in HSE06. The band gap in HSE06 is 1.65 eV, and without phonons nothing is absorbed between the two.", "The transition across r²SCAN+rVV10's least direct gap, at M, is weak: its Kane energy 2|p|²/m is 0.01 eV, as a mean over polarisations (0.00 across c and 0.03 along c). Several states lie at each end, and the Kane energy is summed over those at one end. The first transition at that point whose mean Kane energy is 1 eV or more lies 0.92 eV higher.", "Direct absorption that is under 1 per μm, but can still matter in a thick piece, begins at the least direct gap of 1.69 eV.", "Some polarisation reaches 1 per μm at 1.98 eV, and at 2.15 eV all of them do, a spread of 0.18 eV. By axis, it is first reached at 1.98 eV across c and 2.15 eV along c.", "Up to 9 eV, the mean ε₂, smoothed, has a peak of 14 at 4.8 eV.", "Light of 589 nm lies above the direct gap, so the index there is the real part of a complex one, which we haven't tested and which can change fast with the wavelength. The mean index rises by 0.1778 from 656 to 486 nm, for an Abbe number of 11.5, which doesn't count, since the crystal absorbs at or near those wavelengths.", "Sunlight (AM1.5G) offers 24.2 mA/cm² above the band gap of 1.65 eV, of which a film 500 nm thick on a mirror, with no reflection at its front, absorbs 15.0. With only the radiative loss of a perfect absorber with that gap, a film's efficiency would be 18.5%.", "The remaining notes are on the crystal's structure and ground state.", "Another structure of this formula, one built by analogy with a form of AgIn₅Te₈, in space group C2, lies 6 meV per atom below the crystal."]}, "run_times": {"this_property": ["HSE06 single point with band energies (14 atoms, 75 k-points, bands at 3 k-points): 74 s on 16 vCPUs (AMD EPYC).", "r²SCAN+rVV10 single point with independent-particle optics, 2 runs (14 atoms, 75 k-points): 39 s (1 k-point for the optics, 23 empty bands) and 7.2 min (76 empty bands) on 4 vCPUs (AMD EPYC).", "Together these used 51 vCPU-minutes."]}}